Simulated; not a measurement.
{"formula": "Y4Fe3Al16", "space_group": "P4/mmm", "property": "orbital make-up of the electronic states", "method": {"name": "r²SCAN, with Löwdin's projections of the states", "program": "our DFT code", "known_error": "In our tests on 61 crystals, our DFT code and VASP agreed within 0.05 eV on a centre and 1 point on a share nine times in ten, but another choice of orbitals often changes a share by 10 to 60% of itself, and typically moves a centre by 0.1 eV, or by 0.3 for an early metal's d and 0.7 for a metal's p."}, "notes": ["Our DFT code projects the states on free atoms' orbitals, made orthogonal by Löwdin's method, and our own script averages over energy, so counts and shares are approximate.", "A shell's centre is the mean energy of the middle 80% of its filled states, over all its element's atoms, and its marks are the means around their 10% and 90% points. Its count includes its share of the bonds, so a formally empty shell has one too.", "Energies are from the Fermi level, and states are counted down to −12 eV, or −17 for Y 4d and Al 3p. A shell may have gaps between its marks, so its centre is a mean and needn't be a level. Weight in a distant band can pull a mark far out, and the centre too.", "Densities of states are of both spins, and are converged to about 5%, except beside narrow peaks and in dips. Those at the Fermi level are averaged over about 0.1 eV, so beside a steep edge they take in its tail.", "The rest of the states lies in shells that aren't named, such as most elements' outer s, or in no orbital, as between the atoms. Most metals' empty p shells aren't projected on, so their neighbours' counts and shares take in part of that weight.", "The d shell of Y is wide enough to take in part of the neighbours' states, so its weight in the filled states and at the Fermi level can be too high.", "The remaining notes are on the crystal's structure and ground state.", "r²SCAN puts the magnetic metals Cr, Fe and Co too low in energy beside many of their compounds, so one that has been made can seem unstable, most of all where that element is among its competing phases.", "r²SCAN can give a metal moments that are too large, or that the real one lacks, and can choose the wrong order."], "structure": {"cell": {"a": 6.045, "c": 11.198}, "sites": [["Y", "4i", 0, 0.5, 0.1902], ["Fe", "1a", 0, 0, 0], ["Fe", "2e", 0, 0.5, 0.5], ["Al", "2g", 0, 0, 0.2154], ["Al", "2h", 0.5, 0.5, 0.1943], ["Al", "4j", 0.2789, 0.2789, 0], ["Al", "8r", 0.2497, 0.2497, 0.384]], "relaxed_in": "r²SCAN", "starting_structure": "a calculated one from the Alexandria database"}, "values": {"filled_shells": {"Y 4d": {"electrons_per_atom": 2.6, "centre_eV": -2.47, "lower_mark_eV": -5.7, "upper_mark_eV": -0.6}, "Fe 3d": {"electrons_per_atom": 7.0, "centre_eV": -2.13, "lower_mark_eV": -3.5, "upper_mark_eV": -0.7}, "Al 3p": {"electrons_per_atom": 2.1, "centre_eV": -3.2, "lower_mark_eV": -7.0, "upper_mark_eV": -0.9}}, "states_at_the_fermi_level_per_eV_per_atom": 0.32, "mean_states_per_eV_per_atom_in_ranges_from_the_fermi_level": {"−1.5 to 0 eV": 0.54, "−0.3 to 0 eV": 0.35, "0 to 0.3 eV": 0.35, "0 to 1.5 eV": 0.37}, "shares_at_the_fermi_level_percent": {"Al 3p": 38, "Fe 3d": 33, "Y 4d": 18, "the rest": 10}, "states_at_the_fermi_level_per_eV_per_atom_of_its_element": {"Y 4d": 0.33, "Fe 3d": 0.82, "Al 3p": 0.18}}, "ground_state": {"method": "r²SCAN", "program": "our DFT code", "energy_above_hull_meV_per_atom": 44, "magnetic_order": "antiferromagnetic"}, "notes_on_the_results": {"notes": ["Within 1.5 eV of the Fermi level the density of states, per eV and atom and averaged over about 0.1 eV, is highest (0.85) at −1.40 eV. Within 1.5 eV of the Fermi level it is lowest (0.28) at +0.75 eV."]}, "run_times": {"this_property": ["Our DFT code, r²SCAN single point with density of states (46 atoms, 108 k-points, 363-point k-mesh for the density of states, spin-polarised): 4.0 min on 16 vCPUs (AMD EPYC)."]}}